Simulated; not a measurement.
{"formula": "C14H38N4NiO10", "space_group": "P-1", "property": "band gap", "method": {"name": "HSE06, without phonons or spin–orbit coupling", "program": "dft", "known_error": "In our tests on 44 magnetic insulators of 3d metals, HSE06 missed the measured gap, mostly an edge of absorption, by 0.7 eV on average, and was usually too wide."}, "notes": ["The least direct gap is taken within one spin.", "Excitations within a partly filled d shell can absorb light far below this gap.", "Coordinates of k are in the reciprocal axes of the conventional cell.", "The remaining notes are on the crystal's structure and ground state.", "r²SCAN+rVV10 can choose the wrong magnetic order, or give one to a crystal that really has none."], "caution": "The crystal's structure or ground state is in some doubt; see the notes after the results.", "values": {"band_gap_eV": 2.81, "gap_type": "between opposite spins", "valence_top_at": "zone-boundary point k = (0.5, 0, 0.5)", "conduction_bottom_at": "zone-boundary point k = (0, 0.5, 0.5)", "least_direct_gap_eV": 2.83, "least_direct_gap_at": "zone-boundary point k = (0, 0, 0.5)"}, "structure": {"cell": {"a": 6.904, "b": 8.768, "c": 9.155, "alpha": 73.03, "beta": 79.16, "gamma": 83.8}, "sites": [["N", "2i", 0.0163, 0.0218, 0.2163], ["N", "2i", 0.0965, 0.7625, 0.0512], ["H", "2i", 0.0399, 0.0948, 0.544], ["H", "2i", 0.0665, 0.7866, 0.6792], ["H", "2i", 0.0317, 0.6395, 0.4442], ["H", "2i", 0.1011, 0.3239, 0.048], ["H", "2i", 0.0927, 0.5403, 0.2228], ["H", "2i", 0.1356, 0.3458, 0.7835], ["H", "2i", 0.1436, 0.5917, 0.9212], ["H", "2i", 0.161, 0.0332, 0.2209], ["H", "2i", 0.2076, 0.1272, 0.6529], ["H", "2i", 0.224, 0.7467, 0.3162], ["H", "2i", 0.2469, 0.7642, 0.0406], ["H", "2i", 0.2545, 0.8532, 0.7474], ["H", "2i", 0.3608, 0.1427, 0.9522], ["H", "2i", 0.4409, 0.9129, 0.3928], ["H", "2i", 0.4294, 0.0974, 0.3531], ["H", "2i", 0.4561, 0.3192, 0.0807], ["H", "2i", 0.4003, 0.0217, 0.851], ["H", "2i", 0.4591, 0.3763, 0.6577], ["H", "2i", 0.4848, 0.4001, 0.9028], ["Ni", "1a", 0, 0, 0], ["C", "2i", 0.0236, 0.6618, 0.2071], ["C", "2i", 0.0515, 0.1161, 0.6544], ["C", "2i", 0.0551, 0.7021, 0.9269], ["C", "2i", 0.0656, 0.7296, 0.3328], ["C", "2i", 0.0981, 0.8289, 0.7736], ["C", "2i", 0.4814, 0.376, 0.3596], ["C", "2i", 0.4907, 0.4918, 0.5756], ["O", "2i", 0.3013, 0.0581, 0.9274], ["O", "2i", 0.4165, 0.0087, 0.3098], ["O", "2i", 0.467, 0.2953, 0.9809], ["O", "2i", 0.4704, 0.2355, 0.4462], ["O", "2i", 0.4674, 0.4163, 0.2172]], "relaxed_in": "r²SCAN+rVV10", "starting_structure": "a measured one from the Crystallography Open Database"}, "ground_state": {"method": "r²SCAN+rVV10", "program": "dft", "energy_above_hull_meV_per_atom": 85, "band_gap_eV": 1.25, "magnetic_order": "ferromagnetic", "kind_of_order_is_decided_in_this_method": false}, "notes_on_the_results": {"notes": ["The valence top is in the majority spin, and the conduction bottom in the other.", "The remaining notes are on the crystal's structure and ground state.", "The magnetic order is undecided, since the lowest states are too close to rank with confidence."]}, "run_times": {"this_property": ["HSE06 single point with band energies (67 atoms, 18 k-points, bands at 7 k-points, spin-polarised): 44 s on 32 vCPUs (AMD EPYC)."]}}